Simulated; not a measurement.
{"step": "chain-C6* → CCCCC* + C*", "abbreviations": {"chain-C6": "a chain of bare carbon atoms, C6"}, "face": "CoSi(100)", "about": "Part of a survey of atoms and small clusters of C, B, Si and P, some with N or O, which a precursor or co-reactant might leave in the thermal atomic layer deposition of CoSi on itself. The slab was cut from the crystal at rev-vdW-DF2's lattice (a = 4.419 Å), and is 7.5 Å thick, with its lowest 50% of atoms held and Co and Si outermost. In rev-vdW-DF2 it had the lowest surface energy, by only 1 to 3%, of 29 endings of 6 low-index faces that aren't polar, each in its smallest cell, at chemical potentials midway between those of the film's equilibria with its two neighbouring solids. In rev-vdW-DF2's tests of this slab with Cl, CO and an adatom, a finer k-mesh than the energies' moved an energy of adsorption by up to 0.008 eV (0.5%), a wider cell (where the site was the same) by 0.005 eV (0.3%), and more held layers by 0.01 eV (0.7%), where the percentages are of those energies' mean size. The clean slab has no moment in rev-vdW-DF2, but r²SCAN+rVV10 has a magnetic state that is 20 meV an atom lower, which isn't used.", "method": "Plane-wave PAW DFT in our DFT code. rev-vdW-DF2 made the structures and vibrations, from starts that learned potentials proposed, and r²SCAN+rVV10, optB88-vdW and RPBE are single points on those structures. optB88-vdW is close kin to rev-vdW-DF2, so their agreement shows little, and RPBE has no dispersion, so it binds large fragments too weakly. A star marks what is adsorbed. Each fragment is alone in its cell on a clean face, where a film that grows is crowded and rough. Energies are electronic, with no zero-point energy unless they say so. The slab is Co48Si48, with its lowest 48 atoms held, in a cell of 1.17 nm² by 22.5 Å, with a dipole correction. Its k-mesh is 2×2 shifted for structures and 3×3 for energies, which are extrapolated from a Gaussian smearing of 0.2 eV. Each energy had a search for lower electronic states. rev-vdW-DF2's also tested for a magnet, and the other methods have spin only where it found one. Wavenumbers are with the slab held still, so by the reduced mass the stretch of a bond to one of its atoms is too low, by up to about half where that atom is much the lighter. Reactants and products are each at their lowest found, and apart, from runs that aren't among those timed here. Atoms count as bonded within 1.22 times the sum of their covalent radii plus 0.1 Å, and hollows of different stacking aren't told apart.", "search": "The learned potential PET-MAD began 18 scans and 40 guesses with the bonds half made, and refined the lowest, which it also tried at 24 other places. Another learned potential climbed from 32 copies of the lowest tops. A second search began from a low pose of chain-C6* that DFT had relaxed, and DFT also tried pulling that apart. DFT tried 2 of the lowest paths, and a lower one may exist. Moves between sites and conformers are taken to be faster than the step. One calculator jumped between all these structures, which is the likely cause of any warning on its trajectory's energy.", "known_errors": ["Against 15 barriers of small molecules on Ru, Rh, Ir and NiAl, derived from measurements (three are those of functionals that match molecular beams, one of them RPBE), the mean absolute error was 0.41 eV (46% of the mean size) in rev-vdW-DF2, 0.50 (55%) in r²SCAN+rVV10, 0.35 (39%) in optB88-vdW and 0.16 (18%) in RPBE. On average rev-vdW-DF2 put the 7 from the gas 0.56 eV (77%) too low, the 5 splittings on the surface 0.29 eV (31%) too low and the 3 recombinations 0.28 eV (22%) too high. In rev-vdW-DF2, 29 differences between them of over 0.2 eV (0.87 on average) were 58% off, and 86% had the right sign. So rev-vdW-DF2 missed our pass mark (0.2 eV and 25%, with differences under 50% off and 85% right in sign). RPBE met it. Trends between faces are barely tested. No measured case had a halogen, a precursor or a large ligand, or was on Mo or a silicide.", "No measured case had B, Si, P, a bare cluster or a C–C scission, and the error in an energy of formation grows with each atom.", "A random 162 steps were searched again on PET-MAD alone, about three times as hard and from another seed. In rev-vdW-DF2 its top was over 0.1 eV lower (about 14% of a typical barrier) in 24, and that much higher in 11. Only 10 of the lower ones were converged saddles that lead to the products, and those were at most 0.5 eV lower.", "As a test of the program alone, VASP made r²SCAN+rVV10 single points on the same structures for 1099 steps of smaller fragments without spin. Its barriers differed from our DFT code's by a mean 0.004 eV (0.6% of their mean size), and by at most 0.03."], "outcome": "The top is a saddle that was converged on DFT's forces, with a negative curvature along its mode. DFT relaxations from its two sides gave the structures before and after it. Those could stop at 0.05 eV/Å, so either may be a shelf and no true minimum.", "top_above_the_reactants_eV": {"rev-vdW-DF2": 1.54, "r²SCAN+rVV10": 1.44, "optB88-vdW": 1.72, "RPBE": 2.04, "range": "0.60 eV, 36% of their mean size (0.28 eV without RPBE)"}, "reaction_energy_eV": {"rev-vdW-DF2": 0.93, "r²SCAN+rVV10": 0.91, "optB88-vdW": 1.12, "RPBE": 1.62, "range": "0.71 eV, 62% of their mean size (0.21 eV without RPBE)", "signs": "agree"}, "rates": {"about": "By transition-state theory, at kT/h over the highest in free energy of the top and the two sides, with no tunnelling, diffusion or count of equivalent paths. Where two fragments meet, a constant is per site, and is to be multiplied by both coverages. The adsorbate's atoms vibrate harmonically on a rigid slab, with imaginary modes and those under 50 cm⁻¹ raised to that, which understates the entropy of what is loosely bound.", "°C": [200, 300, 400], "forward": {"rev-vdW-DF2_zero_point_change_to_the_top_eV": -0.07, "rev-vdW-DF2_prefactor_over_the_top_at_300_°C_per_s": "1.2e+12", "log10_rate_constant_per_s": {"rev-vdW-DF2": [-3.7, -0.9, 1.0], "r²SCAN+rVV10": [-2.6, 0.0, 1.8], "optB88-vdW": [-5.6, -2.5, -0.3], "RPBE": [-8.9, -5.2, -2.7], "range": [6.3, 5.2, 4.5], "range_without_RPBE": [3.0, 2.5, 2.1]}}, "backward": {"rev-vdW-DF2_zero_point_change_to_the_top_eV": -0.04, "rev-vdW-DF2_prefactor_over_the_top_at_300_°C_per_s": "1.2e+13", "log10_rate_constant_per_s": {"rev-vdW-DF2": [6.9, 8.0, 8.8], "r²SCAN+rVV10": [7.8, 8.7, 9.4], "optB88-vdW": [7.1, 8.2, 9.0], "RPBE": [9.0, 9.7, 10.3], "range": [2.1, 1.7, 1.5], "range_without_RPBE": [0.9, 0.7, 0.6]}}}, "in_rev-vdW-DF2": {"apart": {"chain-C6*": "C to 1 Co and 1 Si (×2); C to 1 Si; C to 1 Co", "C*": "C to 3 Co and 2 Si", "CCCCC*": "C to 2 Co and 1 Si; C to 1 Co and 1 Si (×4)"}, "along_the_path": {"before": {"eV_against_the_top_on_the_structures_mesh": -1.18, "parting_C5–C6_Å": 1.47, "bonded": "C to 1 Co and 1 Si; C to 1 Co; C to 2 Co and 1 Si; C to 2 Co; C to 2 Co and 2 Si"}, "top": {"eV_against_the_top_on_the_structures_mesh": 0.0, "parting_C5–C6_Å": 2.3, "bonded": "C to 1 Co and 1 Si; C to 1 Co; C to 2 Co and 1 Si (×2); C to 2 Co and 2 Si"}, "after": {"eV_against_the_top_on_the_structures_mesh": -0.13, "parting_C5–C6_Å": 2.87, "bonded": "C to 1 Co and 1 Si (×3); C to 1 Co; C to 2 Co and 2 Si"}}, "at_the_top": {"bonds_to_the_slab_Å": {"C1–Co(s)": [1.89], "C1–Si(s)": [1.98], "C3–Co(s)": [1.94], "C4–Si(s)": [2.0], "C4–Co(s)": [2.09, 2.33], "C5–Co(s)": [1.82, 2.19], "C5–Si(s)": [2.13], "C6–Si(s)": [1.79, 1.83], "C6–Co(s)": [2.02, 2.06]}, "own_bonds_Å": {"C1–C2": 1.29, "C2–C3": 1.34, "C3–C4": 1.39, "C4–C5": 1.39}, "bader_charge_e": -3.82, "bader_charges_e": {"C1": -0.66, "C2": -0.17, "C3": -0.13, "C4": -0.64, "C5": -0.44, "C6": -1.78}, "work_function_eV": {"clean": 4.79, "with_it": 5.07}, "d_band_centre_of_the_bonded_atoms_when_clean_eV": -1.11, "largest_move_of_a_slab_atom_Å": 0.65, "wavenumbers_cm-1": "282i 202 228 278 329 348 364 375 402 440 463 538 599 846 899 1219 1425 1646", "structure_Å": "C1 0.00 0.00 1.62; C2 -0.83 -0.89 2.06; C3 -1.66 -1.86 1.65; C4 -1.34 -3.16 1.25; C5 -0.25 -4.01 1.09; C6 1.39 -2.55 0.41; Si(s) 1.40 -0.76 0.45; Co(s) 0.15 1.02 0.04; Co(s) -2.76 -2.17 0.09; Co(s) -0.24 -2.89 -0.79; Si(s) -1.99 -4.53 -0.05; Co(s) 0.21 -5.36 -0.04; Si(s) 1.88 -3.90 -0.73; Co(s) 3.35 -2.22 0.00"}}, "notes_on_the_results": {"doubts": ["C* moves an atom of the slab by 0.83 Å, so it doesn't simply lie on the face as that was cut."]}, "run_times": ["a search for a fragment's poses with the learned potential PET-MAD (102 atoms): 626 s on 16 vCPUs (Intel Xeon).", "a search for a step's saddles with the learned potential PET-MAD, 2 runs (102 atoms): 1,077 to 1,761 s each on 16 vCPUs (AMD EPYC, Intel Xeon).", "rev-vdW-DF2 search for a saddle and its ends in our DFT code, with the learned potential PET-MAD choosing the steps, 3 runs (102 atoms): 881 to 10,239 s each on 16 vCPUs (Intel Xeon).", "rev-vdW-DF2 relaxation of a slab in our DFT code (96 atoms): 26 s on 16 vCPUs (AMD EPYC).", "rev-vdW-DF2 single point on a slab in our DFT code, with a search for lower electronic states, 3 runs (96 to 102 atoms): 20 to 407 s each on 16 vCPUs (AMD EPYC).", "r²SCAN+rVV10 single point on a slab in our DFT code, with a search for lower electronic states, 2 runs (96 to 102 atoms): 140 to 312 s each on 16 vCPUs (AMD EPYC, Intel Xeon).", "optB88-vdW single point on a slab in our DFT code, with a search for lower electronic states, 2 runs (96 to 102 atoms): 38 to 109 s each on 16 vCPUs (AMD EPYC, Intel Xeon).", "RPBE single point on a slab in our DFT code, with a search for lower electronic states, 2 runs (96 to 102 atoms): 33 to 174 s each on 16 vCPUs (AMD EPYC, Intel Xeon).", "searches for saddles and their ends with a learned potential, and not DFT (102 atoms): 8 s on one shared H100.", "rev-vdW-DF2 force constants of an adsorbate by finite differences in our DFT code (102 atoms): 534 s on 16 vCPUs (AMD EPYC)."]}